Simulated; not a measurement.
{"formula": "MgIr2Sn", "space_group": "P4/mmm", "property": "electric field gradients and quadrupole couplings", "method": {"name": "r²SCAN", "program": "dft", "known_error": "These runs use's own PAW data, which differ from the ground state's."}, "notes": ["The gradients are for atoms at rest. Vzz is the tensor's principal value of largest size. A coupling is the size of eQVzz/h, for the isotope's tabulated quadrupole moment Q (Stone, IAEA, INDC(NDS)-0833, 2021).", "Spin–orbit coupling is left out, which can move the gradients at and beside Ir and Sn. In our tests it moved some heavy elements' by next to nothing, and Bi's in Bi₂Se₃ by over half."], "caution": "Some of these results are doubtful; see the notes after them.", "values": {"sites": {"Mg": {"Vzz_1e21_V_per_m2": 0.69, "asymmetry": 0.0, "isotope": "25Mg", "quadrupole_coupling_size_MHz": 3.31, "highest_NQR_line_MHz": 0.994}, "Ir": {"Vzz_1e21_V_per_m2": -10.4, "asymmetry": 0.0, "Vzz_axis": "along c", "isotope": "191Ir", "quadrupole_coupling_size_MHz": 206, "highest_NQR_line_MHz": 103}, "Sn": {"Vzz_1e21_V_per_m2": -3.95, "asymmetry": 0.0}}}, "structure": {"cell": {"a": 3.205, "c": 6.168}, "sites": [["Mg", "1a", 0, 0, 0], ["Ir", "2h", 0.5, 0.5, 0.2514], ["Sn", "1b", 0, 0, 0.5]], "relaxed_in": "r²SCAN", "starting_structure": "a calculated one from the Open Quantum Materials Database"}, "ground_state": {"method": "r²SCAN", "program": "dft", "energy_above_hull_meV_per_atom": 108, "magnetic_order": "none"}, "notes_on_the_results": {"notes": ["By Löwdin's projections in the DFT code, Ir's d orbitals hold 8.40 electrons, and dxy + dx²−y² − (dxz + dyz)/2 − dz² is −0.03, with z along the axis of Vzz. These counts move charge from anions to cations, so they compare only between sites with like neighbours, and to about 0.03 electron. A positive imbalance makes Vzz more positive, but uneven p orbitals, which aren't counted, often outweigh it.", "The gradient at Ir is less sure than the known error says.", "At Mg and Sn, a coarser mesh of k-points may change the gradient by up to a quarter, or by 0.04 × 10²¹ V/m² where it is small.", "The remaining notes are on the crystal's structure and ground state.", "Another structure of this formula, one from the Materials Project in space group Fm-3m, lies 90 meV per atom below the crystal."]}, "run_times": {"this_property": ["r²SCAN single point with electric field gradients (4 atoms, 15,552 k-points): 90 s on 4 vCPUs (Intel Xeon).", "r²SCAN single point with electric field gradients on a coarser k-mesh as a check (4 atoms, 5,832 k-points): 72 s on 4 vCPUs (Intel Xeon).", "r²SCAN single point (4 atoms, 3,388 k-points): 31 s on 4 vCPUs (Intel Xeon).", "Together these used 13 vCPU-minutes."]}}